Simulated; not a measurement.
{"formula": "In5Ga2Sn4", "space_group": "P2/m", "property": "orbital make-up of the electronic states", "method": {"name": "r²SCAN, with Löwdin's projections of the states", "program": "our DFT code", "known_error": "In our tests on 61 crystals, our DFT code and VASP agreed within 0.05 eV on a centre and 1 point on a share nine times in ten, but another choice of orbitals often changes a share by 10 to 60% of itself, and typically moves a centre by 0.1 eV, or by 0.3 for an early metal's d and 0.7 for a metal's p."}, "notes": ["Our DFT code projects the states on free atoms' orbitals, made orthogonal by Löwdin's method, and our own script averages over energy, so counts and shares are approximate.", "A shell's centre is the mean energy of the middle 80% of its filled states, over all its element's atoms, and its marks are the means around their 10% and 90% points. Its count includes its share of the bonds, so a formally empty shell has one too.", "Energies are from the Fermi level, and states are counted down to −17 eV. A shell may have gaps between its marks, so its centre is a mean and needn't be a level. Weight in a distant band can pull a mark far out, and the centre too.", "Densities of states are of both spins, and are converged to about 5%, except beside narrow peaks and in dips. Those at the Fermi level are averaged over about 0.1 eV, so beside a steep edge they take in its tail.", "The rest of the states lies in shells that aren't named, such as most elements' outer s, or in no orbital, as between the atoms.", "These states are calculated without spin–orbit coupling, which would split In 5p and Sn 5p.", "The remaining notes are on the crystal's structure and ground state.", "r²SCAN puts grey tin, the reference for Sn, about 0.1 eV per atom too far below white tin, the metal (against the real difference in Mehl et al., arXiv:2010.07168). So a metal's formation energy can be about 0.1 eV too high for each Sn atom, as our fit to measured intermetallics also finds, with a wide scatter. That changes its energy above the hull only where elemental Sn is a competing phase."], "caution": "The crystal's structure or ground state is in some doubt; see the notes after the results.", "values": {"filled_shells": {"In 5s": {"electrons_per_atom": 1.4, "centre_eV": -4.54, "lower_mark_eV": -8.2, "upper_mark_eV": -1.1}, "In 5p": {"electrons_per_atom": 1.7, "centre_eV": -3.66, "lower_mark_eV": -8.7, "upper_mark_eV": -0.6}, "Ga 4s": {"electrons_per_atom": 1.4, "centre_eV": -5.21, "lower_mark_eV": -9.7, "upper_mark_eV": -1.2}, "Ga 4p": {"electrons_per_atom": 1.8, "centre_eV": -4.14, "lower_mark_eV": -9.3, "upper_mark_eV": -0.6}, "Sn 5s": {"electrons_per_atom": 1.6, "centre_eV": -6.41, "lower_mark_eV": -9.9, "upper_mark_eV": -1.8}, "Sn 5p": {"electrons_per_atom": 2.2, "centre_eV": -3.33, "lower_mark_eV": -7.9, "upper_mark_eV": -0.5}}, "states_at_the_fermi_level_per_eV_per_atom": 0.44, "mean_states_per_eV_per_atom_in_ranges_from_the_fermi_level": {"−1.5 to 0 eV": 0.45, "−0.3 to 0 eV": 0.46, "0 to 0.3 eV": 0.45, "0 to 1.5 eV": 0.47}, "shares_at_the_fermi_level_percent": {"Sn 5p": 33, "In 5p": 30, "In 5s": 12, "Ga 4p": 11, "Sn 5s": 6, "Ga 4s": 5, "the rest": 3}, "states_at_the_fermi_level_per_eV_per_atom_of_its_element": {"In 5s": 0.11, "In 5p": 0.29, "Ga 4s": 0.12, "Ga 4p": 0.27, "Sn 5s": 0.078, "Sn 5p": 0.41}}, "structure": {"cell": {"a": 8.32, "b": 3.161, "c": 10.728, "beta": 95.86}, "sites": [["In", "1a", 0, 0, 0], ["In", "2m", 0.0565, 0, 0.3061], ["In", "2m", 0.3104, 0, 0.8483], ["Ga", "2m", 0.44, 0, 0.3719], ["Sn", "2n", 0.241, 0.5, 0.5595], ["Sn", "2n", 0.3397, 0.5, 0.1333]], "relaxed_in": "r²SCAN", "starting_structure": "a calculated one from the Alexandria database"}, "ground_state": {"method": "r²SCAN", "program": "our DFT code", "energy_above_hull_meV_per_atom": 133, "magnetic_order": "none"}, "notes_on_the_results": {"notes": ["Within 1.5 eV of the Fermi level the density of states, per eV and atom and averaged over about 0.1 eV, is highest (0.53) at +1.15 eV. Within 1.5 eV of the Fermi level it is lowest (0.44) at the lower end of that range.", "The remaining notes are on the crystal's structure and ground state.", "Started from a learned potential's guess instead, DFT relaxes the crystal into another form, with space group P2/m and 26.13 Å³ per atom, which is 10 meV per atom lower, and which the energy above the hull doesn't count."]}, "run_times": {"this_property": ["Our DFT code, r²SCAN single point with density of states (11 atoms, 220 k-points, 1,008-point k-mesh for the density of states): 29 s on 16 vCPUs (AMD EPYC)."]}}